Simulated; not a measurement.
{"formula": "Li3DyEr2S6", "space_group": "C2/m", "property": "effective masses", "method": {"name": "r²SCAN without spin–orbit coupling or phonons, as the bare bands' conductivity masses, averaged over each edge's carriers at 300 K", "program": "Our DFT code and BoltzTraP2 26.3.1", "known_error": "We have no test with 4f electrons in the core, and in our tests against HSE06 with spin–orbit coupling, r²SCAN's mean masses were 8% off for the electrons of 12 semiconductors and 13% off for the holes of nine, which were mostly too light."}, "notes": ["A carrier's mass is the harmonic mean over directions.", "The distance to the next band is the least at one k-point, among the states within 0.1 eV of the edge.", "Real 4f levels, which are left out, can lie within the gap, and then take the place of a band edge.", "Coordinates of k are in the reciprocal axes of the conventional cell.", "The remaining notes are on the crystal's structure and ground state.", "Dy and Er are calculated as trivalent, with their 4f electrons held in the core, so those moments and levels are left out. Their PAW files are pslibrary's, regenerated with an added f projector that was set by agreement with VASP.", "The gap in r²SCAN is usually too narrow, but the 4f levels that are left out, above all Pr's and Tb's, can really lie inside a wide gap, and make the real one narrower still."], "structure": {"cell": {"a": 6.716, "b": 11.633, "c": 6.555, "beta": 109.97}, "sites": [["Li", "2a", 0, 0, 0], ["Li", "4g", 0, 0.3323, 0], ["Dy", "2d", 0, 0.5, 0.5], ["Er", "4h", 0, 0.1666, 0.5], ["S", "4i", 0.2471, 0, 0.7486], ["S", "8j", 0.2494, 0.1679, 0.2518]], "relaxed_in": "r²SCAN", "starting_structure": "a calculated one from the Alexandria database"}, "values": {"electron_mass_mₑ": 0.47, "electron_masses_by_direction_mₑ": {"along b": 0.43, "along a": 0.43, "normal to the ab plane": 0.55}, "electron_density_of_states_mass_mₑ": 1.2, "effective_density_of_conduction_states_at_300_K_per_cm3": 3.2e+19, "conduction_bottom_at": "zone-boundary point k = (0, 1, 0)", "distance_to_the_next_conduction_band_eV": 0.64, "hole_mass_mₑ": 0.95, "hole_masses_by_direction_mₑ": {"normal to the ab plane": 0.45, "along a": 2.1, "along b": 2.2}, "hole_density_of_states_mass_mₑ": 2.8, "effective_density_of_valence_states_at_300_K_per_cm3": 1.2e+20, "valence_top_at": "near k = (0, 0.22, 0)", "distance_to_the_next_valence_band_eV": 0.05}, "ground_state": {"method": "r²SCAN", "program": "our DFT code", "energy_above_hull_meV_per_atom": 0, "magnetic_order_without_4f_moments": "none"}, "run_times": {"this_property": ["Our DFT code, r²SCAN single point with band energies, 5 runs (12 atoms, 36 k-points): from 5 s (bands at 257 k-points) to 23 s (bands at 320 k-points) on 16 vCPUs, summing to 59 s.", "Our DFT code, r²SCAN single point with band energies (12 atoms, 36 k-points, bands at 1 k-point): 9 s on 4 vCPUs (Intel Xeon).", "BoltzTraP2, band interpolation and Boltzmann transport (12 atoms, 6 bands, 587 irreducible k-points): 7 s on 4 vCPUs (Intel Xeon).", "Together these used 17 vCPU-minutes."]}}